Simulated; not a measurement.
{"formula": "Cs2RbLaF6", "space_group": "P2_1/c", "property": "band gap", "method": {"name": "HSE06, without phonons or spin–orbit coupling, but for the values that name the coupling", "program": "dft"}, "values": {"band_gap_eV": 8.15, "gap_type": "direct", "valence_top_at": "Γ", "conduction_bottom_at": "Γ", "least_direct_gap_eV": 8.15, "band_gap_with_spin_orbit_eV": 8.06}, "structure": {"cell": {"a": 6.924, "b": 7.071, "c": 11.96, "beta": 125}, "sites": [["Cs", "4e", 0.2354, 0.0416, 0.7484], ["Rb", "2a", 0, 0, 0], ["La", "2d", 0.5, 0, 0.5], ["F", "4e", 0.1892, 0.1892, 0.4572], ["F", "4e", 0.2583, 0.7361, 0.4446], ["F", "4e", 0.3645, 0.039, 0.2726]], "relaxed_in": "r²SCAN", "starting_structure": "a calculated one from the Alexandria database"}, "ground_state": {"method": "r²SCAN", "program": "dft", "energy_above_hull_meV_per_atom": 23, "band_gap_eV": 6.95, "magnetic_order": "none"}, "notes_on_the_results": {"notes": ["The gap with spin–orbit coupling is HSE06's, less the 0.09 eV that the coupling takes from the gap in r²SCAN on this structure."], "on_the_method": {"known_error": "In our tests on 19 halides to which it gave over 6 eV, HSE06 was 2 eV narrower than the measured gap on average."}}, "run_times": {"this_property": ["HSE06 single point with band energies (20 atoms, 12 k-points, bands at 6 k-points): 29 s on 16 vCPUs (Intel Xeon).", "r²SCAN+SOC single point with band energies (20 atoms, 24 k-points, with a search for the band edges over many further k-points): 44 s on 16 vCPUs (Intel Xeon).", "Together these used 19 vCPU-minutes.", "Of these, the runs added for a study of the band edges with spin–orbit coupling (methods run: r²SCAN+SOC) used 12 vCPU-minutes.", "A calculation may also rest on runs that weren't added for it."]}}